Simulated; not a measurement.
{"formula": "YAu3Ga3", "space_group": "P2_1/m", "property": "Bader charges", "method": {"name": "r²SCAN, with Bader's analysis of the density", "program": "our DFT code", "known_error": "In our tests on over 100 crystals, our DFT code's and VASP's mean charges of an element differed by 0.01 e in the median, and by about 0.3 e at most, in perchlorates, where our DFT code's match a calculation with all the electrons."}, "notes": ["Sites are numbered by element in the order of the structure's list, and are given only where an element's atoms differ by 0.05 e or more.", "A Bader charge is not an oxidation state: in a salt it's usually smaller, and in an alloy it also counts how the atoms share the space.", "Our own script averages the atoms' charges, and gives any maximum of the density on a bond between two like atoms of a non-metal or metalloid to those atoms.", "Electrons between the atoms, as in an electride, count as an atom's unless the density has a maximum there.", "The values leave out spin–orbit coupling."], "structure": {"cell": {"a": 7.013, "b": 4.461, "c": 8.875, "beta": 107.64}, "sites": [["Y", "2e", 0.158, 0.25, 0.2934], ["Au", "2e", 0.0857, 0.25, 0.6203], ["Au", "2e", 0.6726, 0.25, 0.4373], ["Au", "2e", 0.741, 0.25, 0.9531], ["Ga", "2e", 0.1007, 0.25, 0.9131], ["Ga", "2e", 0.493, 0.25, 0.6626], ["Ga", "2e", 0.4981, 0.25, 0.1215]], "relaxed_in": "r²SCAN", "starting_structure": "a calculated one from the Alexandria database"}, "values": {"mean_charges_e": {"Y": 1.77, "Au": -0.97, "Ga": 0.38}, "charges_of_unlike_sites_e": {"Au1": -0.76, "Au2": -0.89, "Au3": -1.26, "Ga1": 0.28, "Ga2": 0.42, "Ga3": 0.44}, "mean_basin_volumes_Å3": {"Y": 15.5, "Au": 23.5, "Ga": 15.4}}, "ground_state": {"method": "r²SCAN", "program": "our DFT code", "energy_above_hull_meV_per_atom": 8, "magnetic_order": "none"}, "run_times": {"this_property": ["Our DFT code, r²SCAN single point with Bader charges (14 atoms, 336 k-points): 24 s on 16 vCPUs (AMD EPYC)."]}}